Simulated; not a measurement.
{"formula": "LaRh2P2", "space_group": "P4/nmm", "property": "phonon spectrum", "method": {"name": "harmonic phonons by finite displacements in r²SCAN", "program": "The DFT code for the forces and phonopy 4.13 for the interpolation, with our own scripts for the force constants and sums", "known_error": "In our tests on crystals that r²SCAN makes metals without moments, the entropy at 298 K was typically 2% from the measured one and at worst 13% too low (13 crystals), the highest optical frequency at Γ, without any longitudinal shift, typically 4% and at worst 14% (14), and the zone's boundary wasn't tested."}, "notes": ["The force constants are from frozen waves at 7 distinct wavevectors, on a superlattice that is at least 11 Å across.", "The electrons are smeared by 0.15 eV, which weakens any anomaly that comes from the Fermi surface.", "The sums over the modes are given whether or not the crystal survives to each temperature, and leave out anharmonicity, thermal expansion and the electrons' part.", "The k-points can move a metal's low modes far: in our tests a denser mesh raised one by half in one metal, and made a large imaginary one real in another.", "An instability that the Fermi surface causes between the calculated wavevectors could be missed, as could a weak one to a uniform strain.", "The Debye temperature is that of a Debye spectrum with the same mean frequency, and can lie far from the usual one, which rests on the sound waves.", "The dispersion's lines are in the reciprocal axes of the conventional cell, and run from Γ up to the wave that doubles the primitive cell. A point with * is interpolated, which is least sure for the lowest branches, and can make a real mode imaginary."], "structure": {"origin_choice": 2, "cell": {"a": 4.201, "c": 9.608}, "sites": [["La", "2c", 0.25, 0.25, 0.2581], ["Rh", "2a", 0.75, 0.25, 0], ["Rh", "2c", 0.25, 0.25, 0.6093], ["P", "2b", 0.75, 0.25, 0.5], ["P", "2c", 0.25, 0.25, 0.8632]], "relaxed_in": "r²SCAN", "starting_structure": "a calculated one from the Materials Project"}, "values": {"has_imaginary_modes": false, "highest_frequency_cm-1": 383, "optical_frequencies_at_gamma_cm-1": [88, 88, 103, 103, 128, 128, 137, 137, 140, 142, 142, 155, 155, 157, 184, 227, 227, 251, 251, 269, 276, 330, 341, 341, 359, 359, 362], "frequencies_at_zone_boundary_cm-1": {"Z": [53, 53, 57, 57, 90, 90, 112, 112, 131, 131, 131, 140, 146, 146, 152, 156, 156, 186, 228, 228, 248, 248, 278, 282, 315, 340, 340, 360, 360, 373], "X": [97, 97, 104, 104, 108, 108, 119, 119, 123, 123, 130, 130, 138, 138, 149, 149, 193, 193, 235, 235, 237, 237, 292, 292, 325, 325, 344, 344, 356, 356], "M": [98, 98, 114, 114, 117, 117, 118, 118, 128, 128, 137, 137, 159, 159, 168, 168, 206, 206, 237, 237, 251, 251, 274, 274, 294, 294, 338, 338, 383, 383], "A": [98, 98, 110, 110, 111, 111, 117, 117, 139, 139, 141, 141, 144, 144, 166, 166, 207, 207, 239, 239, 245, 245, 272, 272, 295, 295, 338, 338, 383, 383], "R": [100, 100, 102, 102, 109, 109, 113, 113, 122, 122, 132, 132, 134, 134, 153, 153, 193, 193, 235, 235, 237, 237, 293, 293, 326, 326, 344, 344, 358, 358]}, "dispersion_cm-1": {"(ζ, 0, 0)": {"ζ = 0": [0, 0, 0, 88, 88, 103, 103, 128, 128, 137, 137, 140, 142, 142, 155, 155, 157, 184, 227, 227, 251, 251, 269, 276, 330, 341, 341, 359, 359, 362], "ζ = 1/4*": [55, 62, 88, 99, 103, 105, 109, 121, 132, 133, 134, 134, 139, 146, 146, 149, 180, 190, 226, 226, 247, 252, 272, 289, 315, 342, 348, 352, 352, 357], "ζ = 1/2": [97, 97, 104, 104, 108, 108, 119, 119, 123, 123, 130, 130, 138, 138, 149, 149, 193, 193, 235, 235, 237, 237, 292, 292, 325, 325, 344, 344, 356, 356]}, "(ζ, ζ, 0)": {"ζ = 0": [0, 0, 0, 88, 88, 103, 103, 128, 128, 137, 137, 140, 142, 142, 155, 155, 157, 184, 227, 227, 251, 251, 269, 276, 330, 341, 341, 359, 359, 362], "ζ = 1/4*": [73, 84, 96, 100, 107, 110, 112, 121, 123, 131, 134, 142, 146, 147, 159, 173, 178, 193, 227, 228, 243, 255, 270, 292, 304, 325, 333, 347, 366, 369], "ζ = 1/2": [98, 98, 114, 114, 117, 117, 118, 118, 128, 128, 137, 137, 159, 159, 168, 168, 206, 206, 237, 237, 251, 251, 274, 274, 294, 294, 338, 338, 383, 383]}, "(0, 0, ζ)": {"ζ = 0": [0, 0, 0, 88, 88, 103, 103, 128, 128, 137, 137, 140, 142, 142, 155, 155, 157, 184, 227, 227, 251, 251, 269, 276, 330, 341, 341, 359, 359, 362], "ζ = 1/4*": [28, 28, 49, 77, 77, 108, 108, 117, 129, 134, 134, 142, 145, 145, 153, 155, 155, 185, 227, 227, 249, 249, 273, 279, 323, 341, 341, 360, 360, 368], "ζ = 1/2": [53, 53, 57, 57, 90, 90, 112, 112, 131, 131, 131, 140, 146, 146, 152, 156, 156, 186, 228, 228, 248, 248, 278, 282, 315, 340, 340, 360, 360, 373]}}, "density_of_states": {"bin_width_cm-1": 20, "percent_of_modes": [0, 0, 1, 2, 7, 16, 13, 11, 3, 5, 1, 8, 5, 3, 4, 3, 5, 6, 4, 0]}, "mean_frequency_cm-1": 196, "mean_frequency_by_element_cm-1": {"La": 121, "Rh": 150, "P": 279}, "debye_temperature_of_the_mean_frequency_K": 376, "widest_gap_cm-1": 18, "branch_groups": [{"branches": 18, "range_cm-1": [0, 207], "kinetic_energy_percent": {"Rh": 61, "La": 33}}, {"branches": 4, "range_cm-1": [225, 255], "kinetic_energy_percent": {"P": 95}}, {"branches": 8, "range_cm-1": [269, 383], "kinetic_energy_percent": {"P": 88, "Rh": 11}}], "zero_point_energy_meV_per_atom": 36.5, "vibrational_free_energy_meV_per_atom": {"50 K": 36, "100 K": 33, "200 K": 17, "298 K": -10, "600 K": -133, "1000 K": -356}, "vibrational_entropy_J_per_K_mol_atoms": {"50 K": 2.4, "100 K": 9.2, "200 K": 21.5, "298 K": 30.3, "600 K": 46.9, "1000 K": 59.5}, "isochoric_heat_capacity_J_per_K_mol_atoms": {"50 K": 5.9, "100 K": 14.0, "200 K": 20.8, "298 K": 22.9, "600 K": 24.4, "1000 K": 24.7}, "isochoric_specific_heat_at_298_K_J_per_g_K": 0.281, "mean_on_site_force_constant_N_per_m": {"La": 129, "Rh": 161, "P": 151}, "rms_displacement_along_one_axis_at_298_K_Å": {"La": 0.068, "Rh": 0.071, "P": 0.072}, "rms_displacement_along_one_axis_at_0_K_Å": {"La": 0.033, "Rh": 0.036, "P": 0.047}, "rms_displacement_by_axis_at_298_K_Å": {"La": {"c": 0.066, "perpendicular to c": 0.068}, "Rh": {"c": 0.068, "perpendicular to c": 0.072}, "P": {"c": 0.071, "perpendicular to c": 0.072}}}, "ground_state": {"method": "r²SCAN", "program": "dft", "energy_above_hull_meV_per_atom": 2, "magnetic_order": "none"}, "notes_on_the_results": {"notes": ["The zone's boundary is listed only where a wave doubles the cell. The softest mode there has 44% of its kinetic energy on Rh, 41% on La and 15% on P, and moves the atoms mostly perpendicular to c."]}, "run_times": {"this_property": ["r²SCAN single point (10 atoms, 576 k-points): 15 s on 4 vCPUs (AMD EPYC).", "r²SCAN single point, 40 runs: from 26 s (10 atoms, 576 k-points) to 2.9 min (40 atoms, 144 k-points) on 16 vCPUs (AMD EPYC), summing to 49 min.", "phonopy, phonon spectrum and thermal properties from given force constants (10 atoms): 2 s on 4 vCPUs (AMD EPYC).", "phonopy, phonon density of states from given force constants (10 atoms): 2 s on 4 vCPUs (AMD EPYC).", "phonopy, phonon dispersion from given force constants (10 atoms): 2 s on 4 vCPUs (AMD EPYC).", "Together these used 13 vCPU-hours."]}}